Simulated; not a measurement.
{"formula": "Ag5NiCl12", "space_group": "C2/m", "property": "magnetic ground state among collinear orders", "method": {"name": "r²SCAN+U+rVV10 (U = 2.4 eV on Ni)", "program": "dft", "known_error": "On oxides and halides with a U in our tests, it told rightly whether a magnet has a net moment or is an antiferromagnet in 158 of 184, missed measured ordered moments by 0.3 μB on average, and gave an order to 10 of 11 that really have none. Its competing phases and elements may have used any of our builds. Put on one zero, their energies agreed within 0.13 meV per atom in nine of ten, but about one magnetic run in fifty ended in another state."}, "notes": ["The moments are spins alone, and a site's is that within a sphere whose radius is about 0.4 of its atom's shortest bond.", "A label such as Ag1 counts that element's sites, in the structure's order."], "caution": "Some of these results are doubtful; see the notes after them.", "structure": {"cell": {"a": 6.272, "b": 11.504, "c": 11.571, "beta": 101.67}, "sites": [["Ag", "2a", 0, 0, 0], ["Ag", "4g", 0, 0.3331, 0], ["Ag", "4h", 0, 0.1598, 0.5], ["Ni", "2d", 0, 0.5, 0.5], ["Cl", "4i", 0.2485, 0, 0.6278], ["Cl", "4i", 0.3548, 0, 0.1283], ["Cl", "8j", 0.1447, 0.1673, 0.8706], ["Cl", "8j", 0.2175, 0.348, 0.6169]], "relaxed_in": "r²SCAN+U+rVV10 (U = 2.4 eV on Ni)", "starting_structure": "a calculated one from the Alexandria database"}, "values": {"magnetic_order": "ferrimagnetic", "kind_of_order_is_decided_in_this_method": true, "net_moment_μB_per_formula_unit": 1.0, "magnetisation_T": 0.028, "site_moments_μB": {"Ag1": -0.37, "Ag2": -0.38, "Ag3": 0.36, "Ni": 1.67, "Cl1": 0.17, "Cl2": -0.23, "Cl3": -0.24, "Cl4": 0.21}, "list_of_orders": [{"order": "the ground state's order (spins opposed in none of the Ag2–Ag2 pairs at 3.68 Å, none of the Ag1–Ag2 pairs at 3.68 Å and all of the Ag1–Ni pairs at 6.01 Å)", "energy_meV_per_magnetic_atom": -13.8}, {"order": "spins opposed in none of the Ag2–Ag2 pairs at 3.68 Å, none of the Ag1–Ag2 pairs at 3.68 Å and half of the Ag1–Ni pairs at 6.01 Å", "energy_meV_per_magnetic_atom": -11.9}, {"order": "parallel spins on Ag1, Ag2 and Ni with Ag3 opposed and other moments on Ag", "energy_meV_per_magnetic_atom": -5.4}, {"order": "spins opposed in all of the Ag2–Ag2 pairs at 3.68 Å, half of the Ag1–Ag2 pairs at 3.68 Å and all of the Ag1–Ni pairs at 6.01 Å", "energy_meV_per_magnetic_atom": -0.5}, {"order": "parallel spins on Ag1, Ag2 and Ni with Ag3 opposed", "energy_meV_per_magnetic_atom": 0}]}, "ground_state": {"method": "r²SCAN+U+rVV10", "program": "dft", "energy_above_hull_meV_per_atom": 39}, "notes_on_the_results": {"notes": ["By their coarse meshes of k-points, the list's energies can be several meV off.", "Spins are parallel out to 3.84 Å, and opposed in all of the Ag1–Ni pairs at 6.00 Å and in all of the Ag2–Ni pairs at 6.10 Å. That leaves out the Ag atoms with smaller moments.", "This is the lowest state found from 50 collinear starts. The list's distances and energies, per magnetic atom, are from rougher runs with fewer k-points, on the structure relaxed from parallel spins. With the two compared states relaxed and with the full k-points, this state lies 14.0 meV per magnetic atom below the state that is the list's zero. The list leaves out further states, from −7.4 up. The atoms that count as magnetic here are 3/5 of the Ag and all of the Ni.", "The electrons with a U may settle in several states, and this is the lowest that a search found in this cell.", "The crystal has moments on Ag, which has no U, and in our tests on such compounds so narrow a gap in r²SCAN+U+rVV10 was typically a seventh of HSE06's."]}}